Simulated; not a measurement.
{"formula": "CaZnO2", "space_group": "Pna2_1", "property": "point defect", "of": {"defect": "La on Ca's site"}, "method": {"name": "DD-RSH-CAM supercell at one k-point, with the atoms held where r²SCAN left them after a search in PBEsol, and corrected for its size", "program": "VASP 6.6.1, with our DFT code for the band gap and the permittivities, and pydefect 0.10.1 for the correction", "known_error": "Seventeen donors' levels were 0.19 eV from measured ones on average, but the six deeper than 0.1 eV were 0.4 off and the worst 1.7."}, "notes": ["Charges from +1 to −1 were calculated, in a supercell of 64 atoms whose images lie 10.3 Å apart. There, at one mean-value k-point, away from Γ, VASP relaxed ten defect structures with PBEsol, and then, with r²SCAN, the best at each charge that the defect held. A relaxation stops, often at its first step in the second functional, once it is predicted to gain under 4 meV more in the first or 8 meV in the second, and that gain is counted. One that runs out of steps may have up to 50 meV left. The size correction (after Kumagai and Oba) uses a static permittivity of 7.2 to 11.1 by axis.", "Only the nearest neighbours are listed, so longer bonds may be left out.", "The remaining notes are on the crystal's structure and ground state.", "The gap in r²SCAN is typically 20 to 30% too narrow, by our tests."], "caution": "Some of these results are doubtful; see the notes after them.", "values": {"host_band_gap_eV": 5.49, "stable_charges": [1, 0], "transition_levels": [{"charges": "+1/0", "above_valence_band_eV": 5.42, "below_conduction_band_eV": 0.07, "kind": "shallow donor"}]}, "structure": {"cell": {"a": 6.136, "b": 7.158, "c": 5.151}, "sites": [["Ca", "4a", 0.1047, 0.1218, 0], ["Zn", "4a", 0.0729, 0.6293, 0.019], ["O", "4a", 0.047, 0.6073, 0.4016], ["O", "4a", 0.1031, 0.1405, 0.4508]], "relaxed_in": "r²SCAN", "starting_structure": "a calculated one from the Alexandria database"}, "ground_state": {"method": "r²SCAN", "program": "our DFT code", "energy_above_hull_meV_per_atom": 91, "magnetic_order": "none"}, "notes_on_the_results": {"notes": ["VASP then ran DD-RSH-CAM on two of the defect's structures and on the perfect cell, with the atoms held. Those are the states that were stable in r²SCAN or might become so, with any other spin that lay lowest in PBEsol but that neither of the two could hold, and the hybrid hasn't tested any other charge. The valence-band top is the perfect cell's highest level, moved by r²SCAN's step from its k-point to the true top, and the gap of 5.5 eV is DD-RSH-CAM's by our DFT code. DD-RSH-CAM's share of exact exchange falls from 100% at short range to 28% at long range, which is the inverse of the crystal's electronic permittivity, and is half way between at 0.4 Å.", "As the Fermi level rises through the gap, the defect's charge goes from +1 to 0. (+1/0) is shallow: no deeper state of its electron was found, and a hydrogen-like model with a calculated band mass of 0.38 free-electron masses binds it by roughly 0.069 eV. No negative state was found to be stable in the gap.", "Counting from the valence-band top, the study from r²SCAN's energies, in HSE06's gap of 3.8 eV, has (+1/0) shallow, about 0.069 eV from the conduction-band bottom by a hydrogen-like model.", "At a charge of +1, it has 5 O at 2.26 to 2.72 Å, where Ca had 5 O at 2.20 to 2.83 Å.", "In DD-RSH-CAM some of the charge is in a band at a charge of 0, so that state is left out.", "Where La has a partly filled d or f shell, its levels are less sure, since its structures and spins come from semilocal functionals, and a hybrid too can misplace such a shell. At a charge of −1 the extra electrons spread widely from each of the search's usual starting structures that settled in PBEsol, whose conduction band lies too low. So four distorted starting structures were relaxed again at a k-point where that band lies 0.73 eV higher. None gave a settled structure with those electrons localised in the gap. A DX centre isn't ruled out.", "These further numbers aren't settled. A state at a charge of 0 isn't counted, since some of the charge is in a band. If it is counted, then by DD-RSH-CAM's own states, at +1 and 0, (+1/0) lies 0.04 eV below the conduction-band bottom. The energy of so spread an electron depends on the cell. At its one k-point, the perfect crystal's lowest empty level lies 0.76 eV above the conduction-band bottom, and the electron gains up to 0.52 eV by exchange with itself.", "A shallow level's depth isn't the hybrid's own, since the model takes its mass and permittivity from the study in r²SCAN. In our tests on nine oxides of Zn, Cd or main-group metals, DD-RSH-CAM's gap was always wider than the measured one, by 0.7 eV on average. So this gap may be too wide, and levels may lie nearer one edge or both than is given.", "The remaining notes are on the crystal's structure and ground state.", "Another structure of this formula, one built by analogy with a form of SrZnO₂, in space group Pnma, lies 57 meV per atom below the crystal."]}, "run_times": {"this_property": ["Our DFT code, r²SCAN DFPT permittivity and Born charges with their ground state (16 atoms, 72 k-points, further k-points of its own for the field's response): 28 s on 16 vCPUs (AMD EPYC).", "Our DFT code, RPA@r²SCAN dielectric matrix at one q-point with its ground state (16 atoms, 2 k-points, 944 empty bands, 150 eV screening cutoff): 19 s on 16 vCPUs (AMD EPYC).", "Our DFT code, DD-RSH-CAM single point (16 atoms, 54 k-points): 58 s on 16 vCPUs (AMD EPYC).", "Our DFT code, DD-RSH-CAM's screened stand-in single point with band energies (16 atoms, 54 k-points, bands at 1 k-point): 90 s on 16 vCPUs (AMD EPYC).", "Our DFT code, r²SCAN single point (16 atoms, 48 k-points): 12 s on 4 vCPUs (AMD EPYC).", "Our DFT code, HSE06 single point with band energies (16 atoms, 54 k-points, bands at 1 k-point): 81 s on 16 vCPUs (AMD EPYC).", "Our DFT code, r²SCAN single point with band energies (16 atoms, 96 k-points, bands at 4 k-points): 17 s on 4 vCPUs (AMD EPYC).", "Our DFT code, r²SCAN DFPT Γ-point phonons, permittivity and Born charges with their ground state (16 atoms, 72 k-points, further k-points of its own for the field's response): 51 s on 16 vCPUs (AMD EPYC).", "pydefect, finite-size charge corrections, 10 runs: 2 s each on 4 vCPUs, summing to 20 s.", "Its runs, timed or not, include those on the perfect crystal, and the semilocal search for the defect's structures."]}}